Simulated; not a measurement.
{"formula": "Cr3GeC2", "space_group": "P6_3/mmc", "property": "magnetic ground state among collinear orders", "method": {"name": "r²SCAN", "program": "dft", "known_error": "On metals of V to Ni other than oxides and halides in our tests, it told rightly whether a magnet has a net moment or is an antiferromagnet in 82 of 96, made strong magnets' net moments 14% too large on average, and gave moments to 13 of 22 that have no magnetic order. Its competing phases and elements may have used any of our builds. Put on one zero, their energies agreed within 0.13 meV per atom in nine of ten, but about one magnetic run in fifty ended in another state."}, "notes": ["The moments are spins alone, and a site's is that within a sphere whose radius is about 0.4 of its atom's shortest bond.", "A label such as Cr1 counts that element's sites, in the structure's order.", "Moments that are too large can reverse the polarisation's sign, as they do in iron.", "r²SCAN puts the magnetic metals Cr, Fe and Co too low in energy beside many of their compounds, so one that has been made can seem unstable, most of all where that element is among its competing phases.", "In our tests r²SCAN made most magnetic metals' net moments too large, a few by over half. A weak moment can be several times too large, and even a large one may not be real."], "caution": "Some of these results are doubtful; see the notes after them.", "structure": {"cell": {"a": 3.006, "c": 16.739}, "sites": [["Cr", "2a", 0, 0, 0], ["Cr", "4f", "1/3", "2/3", 0.1295], ["Ge", "2b", 0, 0, 0.25], ["C", "4f", "1/3", "2/3", 0.5721]], "relaxed_in": "r²SCAN", "starting_structure": "a calculated one from the Open Quantum Materials Database"}, "values": {"magnetic_order": "ferrimagnetic", "kind_of_order_is_decided_in_this_method": true, "net_moment_μB_per_formula_unit": 2.09, "magnetisation_T": 0.37, "site_moments_μB": {"Cr1": -1.9, "Cr2": 1.89, "Ge": -0.11, "C": -0.07}, "spin_polarisation_at_fermi_level_percent": -8, "list_of_orders": [{"order": "the ground state's order (spins opposed in all of the Cr1–Cr2 pairs at 2.82 Å, none of the Cr2–Cr2 pairs at 4.79 Å and all of the Cr1–Cr2 pairs at 6.46 Å)", "energy_meV_per_magnetic_atom": -18.2}, {"order": "spins opposed in half of the Cr1–Cr2 pairs at 2.82 Å, none of the Cr2–Cr2 pairs at 4.79 Å and half of the Cr1–Cr2 pairs at 6.46 Å", "energy_meV_per_magnetic_atom": -12.8}, {"order": "spins opposed in half of the Cr1–Cr2 pairs at 2.82 Å, all of the Cr2–Cr2 pairs at 4.79 Å and half of the Cr1–Cr2 pairs at 6.46 Å", "energy_meV_per_magnetic_atom": -3.9}, {"order": "parallel spins", "energy_meV_per_magnetic_atom": 0}]}, "ground_state": {"method": "r²SCAN", "program": "dft", "energy_above_hull_meV_per_atom": 15}, "notes_on_the_results": {"notes": ["By their coarse meshes of k-points, the list's energies can be several meV off.", "The polarisation is averaged over about 0.1 eV, and is negative since it favours the minority spin.", "Spins are opposed in all of the Cr1–Cr2 pairs at 2.78 Å and in none of the Cr1–Cr1 pairs at 3.01 Å.", "This is the lowest state found from 22 collinear starts. The list's distances and energies, per Cr, are from rougher runs with fewer k-points, on the structure relaxed from parallel spins. With the two compared states relaxed and with the full k-points, this state lies 27 meV per Cr below parallel spins. The list leaves out further states, from +2.5 up."]}}